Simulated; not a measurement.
{"formula": "Rb2LaYTe4", "space_group": "P2/m", "property": "effective masses", "method": {"name": "r²SCAN+rVV10 without spin–orbit coupling or phonons, as the bare bands' conductivity masses, averaged over each edge's carriers at 300 K", "program": "The DFT code and BoltzTraP2 26.3.1", "known_error": "In our tests against HSE06 with spin–orbit coupling, r²SCAN's mean masses were 8% off for the electrons of 12 semiconductors and 13% off for the holes of nine, which were mostly too light."}, "notes": ["A carrier's mass is the harmonic mean over directions.", "The distance to the next band is the least at one k-point, among the states within 0.1 eV of the edge.", "Spin–orbit coupling on its heavy atoms can change the masses markedly.", "Coordinates of k are in the reciprocal axes of the conventional cell.", "The remaining notes are on the crystal's structure and ground state.", "The gap in r²SCAN+rVV10 is typically 20 to 30% too narrow, by our tests.", "With spin–orbit coupling a gap in r²SCAN+rVV10 is usually too narrow, so it needn't be nearer the real one than the gap without."], "structure": {"cell": {"a": 7.973, "b": 4.599, "c": 8.839, "beta": 107.45}, "sites": [["Rb", "1a", 0, 0, 0], ["Rb", "1e", 0.5, 0.5, 0], ["La", "1f", 0, 0.5, 0.5], ["Y", "1g", 0.5, 0, 0.5], ["Te", "2m", 0.2464, 0, 0.7082], ["Te", "2n", 0.2752, 0.5, 0.2964]], "relaxed_in": "r²SCAN+rVV10", "starting_structure": "a calculated one from the Alexandria database"}, "values": {"electron_mass_mₑ": 0.59, "electron_masses_by_direction_mₑ": {"at 4° from a": 0.52, "along b": 0.53, "at 4° from the normal to the ab plane": 0.79}, "electron_density_of_states_mass_mₑ": 0.94, "effective_density_of_conduction_states_at_300_K_per_cm3": 2.3e+19, "conduction_bottom_at": "zone-boundary point k = (0.5, 0.5, −0.5)", "distance_to_the_next_conduction_band_eV": 0.04, "hole_mass_mₑ": 0.67, "hole_masses_by_direction_mₑ": {"along a": 0.46, "along b": 0.52, "normal to the ab plane": 2.6}, "hole_density_of_states_mass_mₑ": 1.1, "effective_density_of_valence_states_at_300_K_per_cm3": 2.8e+19, "valence_top_at": "Γ", "distance_to_the_next_valence_band_eV": 0.0}, "ground_state": {"method": "r²SCAN+rVV10", "program": "dft", "energy_above_hull_meV_per_atom": 7, "magnetic_order": "none"}, "run_times": {"this_property": ["r²SCAN+rVV10 single point with band energies (8 atoms, 32 k-points, bands at 52 k-points): 23 s on 4 vCPUs (Intel Xeon).", "r²SCAN+rVV10 single point with band energies, 5 runs (8 atoms, 32 k-points): from 9 s (bands at 281 k-points) to 31 s (bands at 320 k-points) on 16 vCPUs, summing to 88 s.", "BoltzTraP2, band interpolation and Boltzmann transport (8 atoms, 5 bands, 811 irreducible k-points): 40 s on 4 vCPUs (Intel Xeon).", "Together these used 28 vCPU-minutes."]}}